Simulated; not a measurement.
{"formula": "Ca2Zn3In", "space_group": "Fmmm", "property": "orbital make-up of the electronic states", "method": {"name": "r²SCAN, with Löwdin's projections of the states", "program": "our DFT code", "known_error": "In our tests on 61 crystals, our DFT code and VASP agreed within 0.05 eV on a centre and 1 point on a share nine times in ten, but another choice of orbitals often changes a share by 10 to 60% of itself, and typically moves a centre by 0.1 eV, or by 0.3 for an early metal's d and 0.7 for a metal's p."}, "notes": ["Our DFT code projects the states on free atoms' orbitals, made orthogonal by Löwdin's method, and our own script averages over energy, so counts and shares are approximate.", "A shell's centre is the mean energy of the middle 80% of its filled states, over all its element's atoms, and its marks are the means around their 10% and 90% points. Its count includes its share of the bonds, so a formally empty shell has one too.", "In our tests against measurement (in arXiv:1505.05245 and arXiv:2007.11150), r²SCAN put the d states of Zn and Cd 1.6 to 3.2 eV too high.", "Energies are from the Fermi level, and states are counted down to −17 eV. A shell may have gaps between its marks, so its centre is a mean and needn't be a level. Weight in a distant band can pull a mark far out, and the centre too.", "Densities of states are of both spins, and are converged to about 5%, except beside narrow peaks and in dips. Those at the Fermi level are averaged over about 0.1 eV, so beside a steep edge they take in its tail.", "The rest of the states lies in shells that aren't named, such as most elements' outer s, or in no orbital, as between the atoms. Most metals' empty p shells aren't projected on, so their neighbours' counts and shares take in part of that weight.", "The empty d shell of Ca is projected on for the shares, and not for the counts.", "The d shell of Ca is wide enough to take in part of the neighbours' states, so its weight at the Fermi level can be too high.", "These states are calculated without spin–orbit coupling, which would split In 5p."], "caution": "The crystal's structure or ground state is in some doubt; see the notes after the results.", "structure": {"cell": {"a": 7.404, "b": 9.208, "c": 15.963}, "sites": [["Ca", "8f", 0.25, 0.25, 0.25], ["Ca", "8g", 0.2462, 0, 0], ["Zn", "8i", 0, 0, 0.162], ["Zn", "16m", 0, 0.2431, 0.0807], ["In", "8i", 0, 0, 0.3341]], "relaxed_in": "r²SCAN", "starting_structure": "a calculated one from the Alexandria database"}, "values": {"filled_shells": {"Zn 3d": {"electrons_per_atom": 10.0, "centre_eV": -7.23, "lower_mark_eV": -7.5, "upper_mark_eV": -6.9}, "In 5s": {"electrons_per_atom": 1.6, "centre_eV": -5.53, "lower_mark_eV": -7.6, "upper_mark_eV": -2.2}, "In 5p": {"electrons_per_atom": 3.5, "centre_eV": -1.8, "lower_mark_eV": -4.9, "upper_mark_eV": -0.3}}, "states_at_the_fermi_level_per_eV_per_atom": 0.51, "mean_states_per_eV_per_atom_in_ranges_from_the_fermi_level": {"−1.5 to 0 eV": 0.5, "−0.3 to 0 eV": 0.58, "0 to 0.3 eV": 0.46, "0 to 1.5 eV": 0.41}, "shares_at_the_fermi_level_percent": {"Ca 3d": 38, "In 5p": 24, "In 5s": 1, "Zn 3d": 1, "the rest": 37}, "states_at_the_fermi_level_per_eV_per_atom_of_its_element": {"Ca 3d": 0.58, "Zn 3d": 0.007, "In 5s": 0.024, "In 5p": 0.74}}, "ground_state": {"method": "r²SCAN", "program": "our DFT code", "energy_above_hull_meV_per_atom": 34, "magnetic_order": "none"}, "notes_on_the_results": {"notes": ["Within 1.5 eV of the Fermi level the density of states, per eV and atom and averaged over about 0.1 eV, is highest (0.69) at −0.30 eV. It stays above half of that from −1.63 to +0.53 eV, which reaches beyond those 1.5 eV. Within 1.5 eV of the Fermi level it is lowest (0.31) at +0.65 eV.", "The remaining notes are on the crystal's structure and ground state.", "Another structure of this formula, one built by analogy with a form of Ca₂Zn₃Ga, in space group Cm, lies 26 meV per atom below the crystal."]}, "run_times": {"this_property": ["Our DFT code, r²SCAN single point with density of states, 2 runs (12 atoms, 7×7×7 k-mesh, 12×12×12 k-mesh for the density of states): 42 to 44 s each on 16 vCPUs (AMD EPYC).", "Of these, the runs added for the analysis of the shells (methods run: r²SCAN) used 12 vCPU-minutes.", "Of these, the runs added for the analysis of the Fermi level (methods run: r²SCAN) used 11 vCPU-minutes.", "A calculation may also rest on runs that weren't added for it."]}}